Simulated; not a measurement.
{"formula": "ZrTiF6", "space_group": "R-3m", "property": "surface energy and band edges", "of": {"face": "(1 1 -2 6)", "termination": "F (out of ZrTiF4), with half a plane of F at 0.90 Å, ZrTiF3 (out of ZrTiF4) at 1.81 Å and 2 F at 2.72 Å beneath it as cut"}, "method": {"name": "r²SCAN+U (U = 1.4 eV on Ti) on a slab", "program": "dft"}, "notes": ["The cut isn't flat, but goes round some atoms.", "The cut breaks 7.8 Ti–F (2.11 Å) bonds per nm², for the two new faces together.", "In the slab, the orbitals that have a U started from the crystal's own filling. The free atoms were slightly shaken. The outer ions' other fillings weren't searched, and one may lie lower.", "The slab is bare and stoichiometric. A learned potential (PET-OMat) chose its cut and starting positions, from which r²SCAN+U relaxed it.", "The remaining notes are on the crystal's structure and ground state.", "In our tests on five chlorides and bromides, the gap in r²SCAN with a U was up to 1.5 eV too narrow. We have tested no fluoride, whose gap may be several eV too narrow.", "r²SCAN+U can choose the wrong magnetic order, or give one to a crystal that really has none.", "With a U, an order of the d orbitals can distort a crystal far more than it really does."], "caution": "Some of these results are doubtful; see the notes after them.", "structure": {"cell": {"a": 5.866, "c": 14.2}, "sites": [["Zr", "3a", 0, 0, 0], ["Ti", "3b", 0, 0, 0.5], ["F", "18h", 0.1622, 0.8378, 0.082]], "relaxed_in": "r²SCAN+U (U = 1.4 eV on Ti)", "starting_structure": "a measured one from the Crystallography Open Database", "slab": {"atoms": 48, "thickness_A": 11.1, "surface_cell": {"a": 8.26, "b": 10.13, "gamma": 113.9}}}, "values": {"surface_energy_J_per_m2": null, "ionisation_energy_eV": null, "electron_affinity_eV": null}, "ground_state": {"method": "r²SCAN+U", "program": "dft", "energy_above_hull_meV_per_atom": 34, "magnetic_order": "antiferromagnetic"}, "notes_on_the_results": {"notes": ["The slab, or the cell that it's set against, may not have kept the crystal's state of spins and orbitals. More than 3.5 Å below the face, neighbouring atoms move 1.3 Å against each other as the slab relaxes, so it may no longer be a piece of this crystal. So its figures are unreliable, and none is given as a value.", "The remaining notes are on the crystal's structure and ground state.", "The crystal's structure is within 0.1 Å of space group Fm-3m.", "The crystal's relaxation began in space group Fm-3m with 8 atoms in the primitive cell, and didn't keep that symmetry."], "on_the_method": {"known_error": "None applies, since it gives no value."}}, "run_times": {"this_property": ["The learned potential PET-OMat, first guess at the structure, which DFT may not use (16 atoms): 10 s on 4 vCPUs (Intel Xeon).", "The learned potential PET-OMat, screening and relaxations of candidate slabs, 3 runs (at most 96 atoms): from 2.3 min (1 face) to 6.3 min (13 faces) on 16 vCPUs, summing to 11 min.", "r²SCAN+U relaxation in a fixed cell, 8 runs (spin-polarised): from 34 s (16 atoms, 42 k-points, 5 steps) to 15 min (48 atoms, 4 k-points, cell with vacuum, 28 steps) on 16 vCPUs (Intel Xeon), summing to 51 min.", "r²SCAN+U single point, 3 runs (16 atoms, spin-polarised): from 19 s to 31 s (both of those: 48 k-points) on 4 vCPUs (Intel Xeon), summing to 79 s.", "r²SCAN+U single point, 6 runs (spin-polarised, cell with vacuum): from 31 s (32 atoms, 9 k-points) to 3.1 min (48 atoms, 8 k-points) on 16 vCPUs (Intel Xeon), summing to 11 min.", "r²SCAN+U single point with band energies (48 atoms, 16 k-points, bands at 38 k-points, spin-polarised, cell with vacuum): 3.5 min on 16 vCPUs (Intel Xeon).", "r²SCAN+U single point with band energies (16 atoms, 24 k-points, bands at 1 k-point, spin-polarised): 15 s on 4 vCPUs (Intel Xeon).", "HSE06 single point with band energies (16 atoms, 24 k-points, bands at 3 k-points, spin-polarised): 50 s on 16 vCPUs (Intel Xeon).", "HSE06 single point, with its SCF unconverged (32 atoms, 9 k-points, spin-polarised, cell with vacuum): 4.6 min on 16 vCPUs (Intel Xeon).", "HSE06 single point (32 atoms, 9 k-points, spin-polarised, cell with vacuum): 66 min on 16 vCPUs (Intel Xeon).", "Together these used 40 vCPU-hours.", "These runs were for 4 cuts of its faces together."]}}